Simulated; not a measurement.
{"formula": "IrCu4Zn", "space_group": "Cmmm", "property": "orbital make-up of the electronic states", "method": {"name": "r²SCAN, with Löwdin's projections of the states", "program": "our DFT code", "known_error": "In our tests on 61 crystals, our DFT code and VASP agreed within 0.05 eV on a centre and 1 point on a share nine times in ten, but another choice of orbitals often changes a share by 10 to 60% of itself, and typically moves a centre by 0.1 eV, or by 0.3 for an early metal's d and 0.7 for a metal's p."}, "notes": ["Our DFT code projects the states on free atoms' orbitals, made orthogonal by Löwdin's method, and our own script averages over energy, so counts and shares are approximate.", "A shell's centre is the mean energy of the middle 80% of its filled states, over all its element's atoms, and its marks are the means around their 10% and 90% points. Its count includes its share of the bonds, so a formally empty shell has one too.", "In our tests against measurement (in arXiv:1505.05245 and arXiv:2007.11150), r²SCAN put the d states of Zn and Cd 1.6 to 3.2 eV too high.", "Energies are from the Fermi level, and states are counted down to −12 eV, or −17 for Zn 3d. A shell may have gaps between its marks, so its centre is a mean and needn't be a level. Weight in a distant band can pull a mark far out, and the centre too.", "Densities of states are of both spins, and are converged to about 5%, except beside narrow peaks and in dips. Those at the Fermi level are averaged over about 0.1 eV, so beside a steep edge they take in its tail.", "The rest of the states lies in shells that aren't named, such as most elements' outer s, or in no orbital, as between the atoms. Most metals' empty p shells aren't projected on, so their neighbours' counts and shares take in part of that weight.", "These states are calculated without spin–orbit coupling, which would split Ir 5d."], "values": {"filled_shells": {"Ir 5d": {"electrons_per_atom": 8.5, "centre_eV": -2.52, "lower_mark_eV": -5.4, "upper_mark_eV": -0.6}, "Cu 3d": {"electrons_per_atom": 9.8, "centre_eV": -2.93, "lower_mark_eV": -4.4, "upper_mark_eV": -1.5}, "Zn 3d": {"electrons_per_atom": 10.0, "centre_eV": -7.44, "lower_mark_eV": -7.7, "upper_mark_eV": -6.5}}, "states_at_the_fermi_level_per_eV_per_atom": 0.37, "mean_states_per_eV_per_atom_in_ranges_from_the_fermi_level": {"−1.5 to 0 eV": 0.89, "−0.3 to 0 eV": 0.4, "0 to 0.3 eV": 0.32, "0 to 1.5 eV": 0.3}, "shares_at_the_fermi_level_percent": {"Ir 5d": 36, "Cu 3d": 24, "the rest": 39}, "states_at_the_fermi_level_per_eV_per_atom_of_its_element": {"Ir 5d": 0.82, "Cu 3d": 0.13, "Zn 3d": 0.01}}, "structure": {"cell": {"a": 3.698, "b": 10.914, "c": 3.646}, "sites": [["Ir", "2a", 0, 0, 0], ["Cu", "4i", 0, 0.328, 0], ["Cu", "4j", 0, 0.1704, 0.5], ["Zn", "2c", 0.5, 0, 0.5]], "relaxed_in": "r²SCAN", "starting_structure": "a calculated one from the Alexandria database"}, "ground_state": {"method": "r²SCAN", "program": "our DFT code", "energy_above_hull_meV_per_atom": 44, "magnetic_order": "none"}, "notes_on_the_results": {"notes": ["Within 1.5 eV of the Fermi level the density of states, per eV and atom and averaged over about 0.1 eV, is highest (1.56) at −1.35 eV. Within 1.5 eV of the Fermi level it is lowest (0.27) at +1.45 eV."]}, "run_times": {"this_property": ["Our DFT code, r²SCAN single point with density of states (6 atoms, 10×10×10 k-mesh, 6,498-point k-mesh for the density of states): 21 s on 16 vCPUs (AMD EPYC)."]}}